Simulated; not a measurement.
{"property": "capture of carriers at a defect's level", "host": "Hf₀.₅Zr₀.₅O₂ in hafnia's polar orthorhombic form, with Hf and Zr in alternate (001) planes", "formula": "HfZrO4", "space_group": "Pc", "defect": "Al on a site of Zr next to a vacancy of O", "symbol": "Al_Zr–v_O", "level": "(+1/0)", "lies_on": "site 1 of O's 4 kinds (1 Hf and 2 Zr at a mean 2.11 Å in the crystal)", "method": "Every value is calculated by DFT, and not measured, in our plane-wave PAW DFT code. Each is under its method's name: the screened hybrid HSE06; DD-r²SCAN, which is r²SCAN with a share of 1/ε∞ = 0.205 of unscreened exact exchange; the middle-range hybrid HISS; or plain r²SCAN, whose gap is too narrow. The cell has 144 sites, on r²SCAN's lattice, with one mean-value k-point and smooth cutoffs centred on 510 eV (HSE06 and HISS) and 540 eV (DD-r²SCAN and r²SCAN). Each charge's start came from a search of many sites, shapes and spins in r²SCAN and HSE06, on an earlier build. HSE06 relaxed those starts. To find two states that a downhill path joins, one charge's structure is then given the other charge and relaxed. Each method relaxed both states at those spins, and followed each along the line through the minima, with closed shells kept unpolarised. Lower electronic states were searched for at both minima's structures, and not at the other points. The points take a looser SCF tolerance than the default, which moved a test's energy by under 0.2 meV. Where the carrier leaves its orbital on the defect, the difference of the two curves is extended as a straight line. Levels have Kumagai and Oba's correction (Phys. Rev. B 89, 195205), and count from that method's own band edges. The ions beyond the cell are added, as a second vibration that a point charge displaces, to the relaxation energies, Huang–Rhys factors, light, barriers and cross-sections. Cross-sections follow Alkauskas, Yan and Van de Walle (Phys. Rev. B 90, 075202), on each method's anharmonic curves. All take HSE06's electron–phonon coupling with the bands within 26 meV of the edge, uncorrected for the cell's charge, and a point charge's Sommerfeld factor at HSE06's harmonic mean mass. That analysis is by our own code. There is no spin–orbit coupling, dispersion term, vibrational entropy or narrowing of the gap by vibrations.", "lab_check": {"result": "This kind missed most of the marks that were set before it was compared with measurements. Only its levels passed. The figures are HSE06's, mostly for Si, Ge and GaN, and no gate oxide or silicon nitride was checked.", "levels": "Passed in HSE06 and DD-r²SCAN, and missed in the other two. 55 of 57 were found, and missed by 0.13 eV on average (10% of the gap), and by up to 0.67. DD-r²SCAN's missed by 0.13, HISS's by 0.18 and r²SCAN's by 0.28. Differences within a host missed by 0.14 eV, which is 90% of their mean size, though those over 0.2 eV had the right sign in 93% of pairs. The only three in oxides (Ga₂O₃ and ZnO) were all about 0.4 eV too shallow (34 to 71% of their depth). HSE06's gaps of GaN and AlN are 8% too narrow, and the other hybrids' 5 to 16% too wide. Oxides' gaps may be further off.", "relaxation_energies": "Missed. 20 were too large by 0.17 eV on average (53% of the measured mean), as an offset and not a factor, and the other hybrids' were larger still. In GaN about 0.07 eV of that comes from how the measured ones are defined. Changes within a host were good to 28%, and those over 0.1 eV had the right sign in 96% of pairs. Ten phonon energies were 37% too low, largely as they leave out the ions beyond the cell.", "light": "Missed. All 16 energies were too low, by 0.45 eV on average (17%; DD-r²SCAN's missed by 12% and HISS's by 11%) and by up to 1.3 in ZnO, though changes over 0.2 eV within a host all had the right sign. Ten widths in GaN were within 11% on average, but their order was unreliable.", "cross_sections": "Missed badly. 30 of 44 got a value. The 16 that release under three times their relaxation energy were off by a median factor of 10, and by up to 10⁵. The other 14 were off by a median factor of about 6,000, and by up to 10¹⁰ or more, nearly all too low, as were all 7 at attractive centres.", "barriers": "Missed. The cross-sections' own had a value for only 11, which missed by 0.02 eV on average, or as much as their size. Of the 16 classical barriers on the curves, 8 were under 0.1 eV, and the rest were 0.12 to 2.3 eV. So a high barrier or a small cross-section here doesn't show that the real capture is slow."}, "known_error": "A random sample, of 69 levels of 25 defects, was repeated in HSE06 in a cell about twice as large, at one k-point. In gaps over 2 eV the levels moved by 0.3% of the gap on average, the relaxation energies by 1.5% of their mean and the barriers by 5% of theirs. In narrower gaps those were 1.3%, 7% and 27%, the last mostly in a few cases. Cross-sections typically moved under twofold, but at worst by over 10⁵ (in Ge). By the later, fuller set of those repeats, about one in nine distances between the minima, and one in seven Huang–Rhys factors, moved by 10% or more. Searching 26 crossings in all coordinates changed their barriers by about 20% of their mean, and lowered 5 by over 0.1 eV. In a small cell, VASP's HSE06 repeated 172 sums of the two relaxation energies to 0.3% of their mean in the wider gaps, and to 0.5% in the narrower. In one more it ended in another electronic state, and was 55% higher. A barrier that rests on an extended curve is rough. Searching 61 defects again, with three times the random moves, found a lower state at 7 of their 183 stable charges (4%).", "definitions": "Q is the mass-weighted distance along the straight line from the higher charge's minimum (x = 0) to the lower's (x = 1). A charge's relaxation energy is its energy at the other's structure above its own minimum. Its phonon energy is from the cell's curvature along Q about that minimum, and its Huang–Rhys factor counts the phonons in its relaxation. A barrier on the curves is the least classical energy at which the two states meet, with the carrier at its band's edge. Tunnelling or a crossing off the line can make a real activation energy far lower, and a repulsive centre's field adds to it. Marcus's is (released − λ)²/4λ, for the mean relaxation energy λ, where the two are within twofold. A capture is inverted if it releases more than the final charge's relaxation energy. Light's energies are vertical ones, between the level and that band's edge. They're given where they lie in the gap and both charges keep the carrier on the defect, and don't show that it glows. A width is at half height, for a Gaussian. It takes one vibration along the line for all those in the cell, and so is narrower than they would give wherever soft and stiff ones both take part. A cross-section is for direct capture by many phonons alone, into one final structure, and is the coefficient over √(3kT/m), with the density-of-states mass. It leaves out capture through excited or hydrogen-like states, other vibrations, Auger capture and light, so a real one can be far larger. The carrier is taken to be in its band, though many oxides trap holes by themselves. A host's atom between the sites, with an empty site beside it, has sometimes just swung aside by about 1 Å, with its bonds whole. A small v is a vacancy.", "notes_with_values_in_HSE06_unless_they_name_another_method": ["In this host HSE06 traps a hole with no defect, about 0.35 eV from its band's edge. So a defect binds one only by as much as its level is deeper than that.", "Some of these results are doubtful; see the notes after them."], "band_gap_eV": {"HSE06": 5.62, "DD-r²SCAN": 6.33, "HISS": 6.49, "r²SCAN": 4.47}, "level_above_valence_band_eV": {"HSE06": 4.39, "DD-r²SCAN": 4.73, "HISS": 5.06, "r²SCAN": 3.54}, "distance_between_the_minima_u½Å": {"HSE06": 2.86, "DD-r²SCAN": 2.9, "HISS": 2.93, "r²SCAN": 2.81}, "longest_move_of_an_atom_Å": {"HSE06": 0.22, "DD-r²SCAN": 0.22, "HISS": 0.23, "r²SCAN": 0.21}, "part_of_each_relaxation_energy_from_ions_beyond_the_cell_eV": 0.29, "states": [{"charge": 1, "net_spin_μB": 0, "structure_in_HSE06": "One Al lies 0.59 Å from a 7-fold site of Zr, with 5 O at 1.82 to 1.94 Å. A 3-fold site of O is empty, 2.55 Å from the Al.", "relaxation_energy_eV": {"HSE06": 1.14, "DD-r²SCAN": 1.18, "HISS": 1.23, "r²SCAN": 1.07}, "phonon_energy_meV": {"HSE06": 30, "DD-r²SCAN": 30, "HISS": 30, "r²SCAN": 29}, "Huang_Rhys_factor": {"HSE06": 32.0, "DD-r²SCAN": 33.0, "HISS": 35.0, "r²SCAN": 31.0}}, {"charge": 0, "net_spin_μB": 1, "structure_in_HSE06": "One Al lies 0.50 Å from a 7-fold site of Zr, with 5 O at 1.86 to 1.96 Å. A 3-fold site of O is empty, 2.44 Å from the Al.", "relaxation_energy_eV": {"HSE06": 1.08, "DD-r²SCAN": 1.13, "HISS": 1.18, "r²SCAN": 0.98}, "phonon_energy_meV": {"HSE06": 30, "DD-r²SCAN": 30, "HISS": 31, "r²SCAN": 29}, "Huang_Rhys_factor": {"HSE06": 30.0, "DD-r²SCAN": 32.0, "HISS": 33.0, "r²SCAN": 28.0}}], "electron_capture": {"reaction": "Al_Zr–v_O(+1) + e⁻ → Al_Zr–v_O(0)", "centre": "attractive", "energy_released_eV": {"HSE06": 1.23, "DD-r²SCAN": 1.6, "HISS": 1.44, "r²SCAN": 0.92}, "barrier_rests_on_an_extended_curve_in": "HSE06, DD-r²SCAN and HISS", "barrier_on_the_curves_eV": {"HSE06": 0.01, "DD-r²SCAN": 0.06, "HISS": 0.02, "r²SCAN": 0.0}, "Marcus's_barrier_eV": {"HSE06": 0.0, "DD-r²SCAN": 0.04, "HISS": 0.01, "r²SCAN": 0.0}, "emitted_light_eV": {"HSE06": 0.15, "DD-r²SCAN": 0.47, "HISS": 0.26}, "absorbed_light_that_frees_the_carrier_eV": {"HSE06": 2.37, "DD-r²SCAN": 2.77, "HISS": 2.67, "r²SCAN": 2.0}, "doubts_on_the_cross_section": "A value over 2.4e-14 cm² passes what s-wave scattering allows at 300 K, so it only shows that the capture is very fast.", "direct_multiphonon_cross_section_at_300_K_cm²": {"HSE06": 5e-14, "DD-r²SCAN": 1.4e-14, "HISS": 3.8e-14, "r²SCAN": 5.5e-14}, "its_range_among_the_hybrids_in_decades": 0.6, "in_HSE06": {"coupling_eV_per_u½Å": 0.016, "coupling_taken_at": "Al_Zr–v_O(0)", "Sommerfeld_factor_at_300_K": 9.2, "coefficient_at_300_K_cm³_per_s": 4.3e-07, "cross_section_cm²": {"150 K": 1e-13, "450 K": 3.1e-14}, "its_activation_energy_near_300_K_eV": -0.03}}, "hole_capture": {"reaction": "Al_Zr–v_O(0) + h⁺ → Al_Zr–v_O(+1)", "centre": "neutral", "energy_released_eV": {"HSE06": 4.39, "DD-r²SCAN": 4.73, "HISS": 5.06, "r²SCAN": 3.54}, "barrier_on_the_curves_eV": {"HSE06": "over 2.5", "DD-r²SCAN": "over 2.5", "HISS": "over 2.5"}, "Marcus's_barrier_eV": {"HSE06": 2.43, "DD-r²SCAN": "over 2.5", "HISS": "over 2.5", "r²SCAN": 1.53}, "emitted_light_eV": {"HSE06": 3.25, "DD-r²SCAN": 3.56, "HISS": 3.83, "r²SCAN": 2.47}, "its_width_at_0_K_eV": {"HSE06": 0.52, "DD-r²SCAN": 0.53, "HISS": 0.54, "r²SCAN": 0.51}, "absorbed_light_that_frees_the_carrier_eV": {"HSE06": 5.47, "DD-r²SCAN": 5.86, "HISS": 6.23}, "doubts_on_the_cross_section": "In HSE06 the capture releases over three times its relaxation energy, where one vibration gives far too little, and other routes usually take over. The coupling along the line is very weak, as it is where symmetry forbids it, so other vibrations, or a band just past the edge, may carry the capture.", "direct_multiphonon_cross_section_at_300_K_cm²": {"HSE06": "under 1e-24", "DD-r²SCAN": "under 1e-24", "HISS": "under 1e-24", "r²SCAN": "under 1e-24"}, "in_HSE06": {"coupling_eV_per_u½Å": 0.0039, "coupling_taken_at": "Al_Zr–v_O(+1)", "Sommerfeld_factor_at_300_K": 1.0}}, "agreement_between_methods": {"the_level_lies": {"in the gap's upper half": "HSE06, DD-r²SCAN, HISS and r²SCAN"}, "the_lower_barrier_on_the_curves_is": {"the electron's": "HSE06, DD-r²SCAN, HISS and r²SCAN"}, "the_electron's_capture_is": {"inverted": "HSE06, DD-r²SCAN and HISS", "not inverted": "r²SCAN"}, "the_hole's_capture_is": {"inverted": "HSE06, DD-r²SCAN, HISS and r²SCAN"}, "range_of_λ_among_the_hybrids_as_percent_of_its_mean": 8}, "atoms_in_HSE06": {"orbital_that_takes_the_carrier": "By Löwdin's projections at x = 0.5 and one k-point, which can make like atoms differ, it has 27% on Zr1 (mostly d), 27% on Hf1 (mostly d) and 13% on Al1 (mostly p), and 4% on the half of the atoms that is furthest from the defect.", "bonds_and_near_distances_that_change_most_Å_from_+1_to_0": ["Hf1–Zr1 3.784 → 3.556", "Zr1–Al1 4.381 → 4.185", "Hf1–Al1 4.350 → 4.162", "Zr1–O13 2.920 → 3.093", "Hf2–O6 2.293 → 2.165", "Zr2–O6 2.434 → 2.345", "O11–Hf1 2.119 → 2.204", "Zr1–O12 2.006 → 2.075", "O10–Hf1 2.040 → 2.086"], "shortest_distances_between_a_vacancy's_neighbours_Å": ["Hf–Zr 3.78 → 3.56 (3.42 in the perfect crystal)", "Hf–Al 4.35 → 4.16 (3.72 in the perfect crystal)", "Zr–Al 4.38 → 4.19 (3.76 in the perfect crystal)"], "columns": "atom | place at x = 0, in Å from the defect's middle | move to x = 1, in Å | moments at x = 0 and 1, in μB | Bader charges likewise", "nearest_atoms": ["Al1 | -0.63 0.97 0.54 | 0.05 -0.08 -0.04 | 0.00 0.11 | 2.57 2.52", "O1 | -1.62 2.11 1.55 | 0.04 -0.03 -0.04 | 0.00 0.00 | -1.48 -1.47", "O2 | 0.92 1.74 1.29 | 0.04 -0.03 0.01 | 0.00 0.01 | -1.49 -1.49", "O3 | -0.80 -0.22 2.02 | 0.00 -0.02 -0.01 | 0.00 0.01 | -1.48 -1.49", "O4 | -1.69 -0.27 -0.45 | -0.13 0.02 0.01 | 0.00 0.03 | -1.49 -1.50", "O5 | -1.20 2.09 -0.94 | 0.03 -0.03 -0.03 | 0.00 0.00 | -1.48 -1.48", "O6 | 1.37 -2.98 -1.07 | 0.01 -0.21 -0.02 | 0.00 0.04 | -1.41 -1.45", "Hf1 | 0.06 -2.06 -2.51 | 0.04 0.05 0.09 | 0.00 0.25 | 2.75 2.53", "Zr1 | 2.60 -1.99 0.30 | -0.12 0.03 -0.07 | 0.00 0.26 | 2.71 2.48", "O7 | 3.15 -0.29 -0.59 | 0.05 0.02 0.02 | 0.00 0.02 | -1.37 -1.38", "O8 | 1.78 -0.91 1.89 | 0.05 -0.04 0.08 | 0.00 0.02 | -1.38 -1.38", "O9 | -1.21 -2.92 -1.09 | -0.02 -0.01 0.02 | 0.00 0.01 | -1.39 -1.40", "Zr2 | -0.21 -4.30 0.22 | 0.00 -0.01 -0.01 | 0.00 0.01 | 2.74 2.74", "O10 | 1.15 -3.37 -3.62 | 0.00 0.03 0.00 | 0.00 0.00 | -1.38 -1.38", "O11 | -1.48 -2.97 -3.63 | 0.01 0.01 0.02 | 0.00 0.01 | -1.38 -1.39", "O12 | 3.83 -3.00 1.51 | -0.04 0.03 -0.04 | 0.00 0.01 | -1.37 -1.38", "Hf2 | 2.75 -4.31 -2.33 | 0.00 0.00 -0.02 | 0.00 0.01 | 2.79 2.78", "O13 | 4.41 -0.36 1.91 | 0.04 0.05 0.05 | 0.00 0.00 | -1.39 -1.38"]}, "curves_in_HSE06": {"columns": "x | Q in u½Å | the cell's energy in eV above its own minimum, of Al_Zr–v_O(+1) | of Al_Zr–v_O(0). Brackets mark a point that the curve leaves out, as one charge's electrons are changing their state there or before it, and a dash one that wasn't obtained.", "points": ["-1.73 | -4.94 | 2.602 | –", "-1.27 | -3.64 | 1.402 | –", "-0.83 | -2.38 | 0.601 | –", "-0.40 | -1.15 | 0.140 | (1.260)", "0.00 | 0.00 | 0.000 | 0.792", "0.25 | 0.71 | 0.054 | 0.459", "0.50 | 1.43 | 0.215 | 0.209", "0.75 | 2.14 | 0.483 | 0.053", "1.00 | 2.86 | 0.857 | 0.000", "1.41 | 4.02 | 1.695 | 0.146", "1.82 | 5.21 | 2.836 | 0.606", "2.25 | 6.42 | 4.282 | 1.404", "2.69 | 7.68 | 6.087 | 2.601"]}, "host_crystal": {"primitive_cell_Å": ["0.0000 5.0511 0.0000", "-0.0077 0.0000 5.0781", "5.2654 0.0000 -0.0080"], "supercell_matrix": [[-2, 1, -1], [1, -2, -1], [-1, -2, 1]], "nearest_image_Å": 12.5, "means_over_directions_in_r²SCAN": {"optical_permittivity": 4.88, "static_permittivity": 23.6, "mean_longitudinal_optical_phonon_meV": 83}, "masses_of_one_band_and_valley_in_HSE06": {"electron": {"density_of_states": 1.8, "harmonic_mean": 1.8}, "hole": {"density_of_states": 2.5, "harmonic_mean": 1.7}}}, "notes_on_the_results": {"notes_with_values_in_HSE06_unless_they_name_another_method": ["This Al_Zr–v_O(0) lies 0.27 eV above the lowest that was found at that charge, which lies on site 4 of O's 4 kinds (2 Hf and 2 Zr at a mean 2.19 Å in the crystal). The level between the two charges' lowest states, which needs a change of site, is at 4.12 eV from the valence band's edge."]}, "run_times": ["HSE06 relaxation and search for lower electronic states in our DFT code, 4 runs (143 atoms): 27 to 33 s each on one H100.", "HSE06 in our DFT code: both charges' relaxations, the points of both curves, and the searches for lower electronic states (143 atoms): 201 s on one H100.", "HSE06 relaxation of the perfect supercell, and band edges in the primitive cell, in our DFT code (144 atoms): 24 s on one H200.", "HSE06 electron–phonon couplings with the band edges in our DFT code (143 atoms): 133 s on one H100.", "DD-r²SCAN in our DFT code: both charges' relaxations, the points of both curves, and the searches for lower electronic states (143 atoms): 255 s on one H100.", "DD-r²SCAN relaxation of the perfect supercell, and band edges in the primitive cell, in our DFT code (144 atoms): 24 s on one H200.", "HISS in our DFT code: both charges' relaxations, the points of both curves, and the searches for lower electronic states (143 atoms): 254 s on one H100.", "HISS relaxation of the perfect supercell, and band edges in the primitive cell, in our DFT code (144 atoms): 34 s on one H200.", "r²SCAN in our DFT code: both charges' relaxations, the points of both curves, and the searches for lower electronic states (143 atoms): 843 s on 32 vCPUs (AMD EPYC 9755).", "r²SCAN relaxation of the perfect supercell, and band edges in the primitive cell, in our DFT code (144 atoms): 17 s on 32 vCPUs (AMD EPYC)."]}